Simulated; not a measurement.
{"formula": "Cu2AuIn", "space_group": "Pmmn", "property": "plasma frequency and Fermi velocity", "method": {"name": "r²SCAN", "program": "The DFT code and BoltzTraP2 26.3.1", "known_error": "In our tests on 28 metals, its plasma frequencies missed the measured ones by 13% in the median and were mostly too high, most of all in the magnets Fe and FeSn, at 1.7 and 2.6 times the measured."}, "notes": ["BoltzTraP2 interpolated the bands from 714 irreducible k-points. The sums over the Fermi surface are at 300 K, without spin–orbit coupling. The plasma frequency is Drude's, unscreened. All electrons are taken to have one mean free path λ, which isn't calculated. Correlations that make electrons heavier are left out."], "structure": {"origin_choice": 2, "cell": {"a": 4.478, "b": 5.8, "c": 4.723}, "sites": [["Cu", "4e", 0.25, 0.4996, 0.1694], ["Au", "2a", 0.25, 0.25, 0.691], ["In", "2b", 0.25, 0.75, 0.6835]], "relaxed_in": "r²SCAN", "starting_structure": "a calculated one from the Open Quantum Materials Database"}, "values": {"plasma_frequency_eV": 8.13, "rms_fermi_velocity_1e5_m_per_s": 11.6, "resistivity_times_mean_free_path_1e-16_ohm_m2": 9.02, "lowest_plasma_frequency_eV": 7.7, "highest_plasma_frequency_eV": 8.62, "resistivity_times_mean_free_path_along_best_axis_1e-16_ohm_m2": 8.16, "resistivity_times_mean_free_path_along_worst_axis_1e-16_ohm_m2": 9.89}, "ground_state": {"method": "r²SCAN", "program": "dft", "energy_above_hull_meV_per_atom": 60, "magnetic_order": "none"}, "notes_on_the_results": {"notes": ["The plasma frequency is 8.62 eV along a, 8.06 along b and 7.70 along c, with a root mean square of 8.13. On their own k-mesh, these sums have 0.29 states per eV and atom at the Fermi level.", "The resistivity times λ is 8.16 × 10⁻¹⁶ Ω m² along a, 9.18 along b and 9.89 along c, with a harmonic mean of 9.02."]}, "run_times": {"this_property": ["r²SCAN single point with band energies (8 atoms, 360 k-points, bands at 112 k-points): 23 s on 4 vCPUs (AMD EPYC).", "r²SCAN single point with band energies, 4 runs (8 atoms, 360 k-points): from 9 s (bands at 280 k-points) to 15 s (bands at 320 k-points) on 16 vCPUs (AMD EPYC), summing to 53 s.", "BoltzTraP2, band interpolation and Boltzmann transport, 3 runs (8 atoms, 6 bands): from 9 s (112 irreducible k-points) to 18 s (714 irreducible k-points) on 4 vCPUs (AMD EPYC), summing to 38 s.", "Together these used 18 vCPU-minutes."]}}